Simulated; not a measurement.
{"series": "CH3C(O)CHC(CH2)O*, on the clean faces of conductors", "what_changes": "the face", "about": "These values are gathered from the members' own records, and the series may have further members that aren't given here. A pair of members is compared in the methods that have both. The methods disagree on it if two put it in opposite orders, each by more than any stated margin, and it's otherwise too close to tell if one is within that margin. Signs are counted likewise. A percentage is null where the mean size is within the margin. Agreement between methods doesn't show that they're right.", "quantities": [{"quantity": "the energy of 5 CH4(g) + 2 H2O(g) → CH3C(O)CHC(CH2)O* + 9 H2(g), in eV", "methods_and_checks": ["Plane-wave PAW DFT. rev-vdW-DF2 made the structures and vibrations, from starts that learned potentials proposed, and r²SCAN+rVV10, optB88-vdW and RPBE are single points on those structures. optB88-vdW is close kin to rev-vdW-DF2, so their agreement shows little, and RPBE has no dispersion, so it binds large fragments too weakly. A star marks what is adsorbed. Each fragment is alone in its cell on a clean face, where a film that grows is crowded and rough. Energies are electronic, with no zero-point energy unless they say so. Against 9 binding energies of H, O and small molecules on Ru, Rh and Ir, derived from measurements, the mean absolute error was 0.33 eV (29% of the mean size) in rev-vdW-DF2, 0.49 (43%) in r²SCAN+rVV10, 0.33 (29%) in optB88-vdW and 0.29 (25%) in RPBE. In rev-vdW-DF2, all of them were too strong. RPBE's error is mostly that of NH₃ and two alkanes, which it binds too weakly or not at all. In rev-vdW-DF2, 7 differences between them of over 0.2 eV (0.61 on average) were 25% off, and 100% had the right sign. So rev-vdW-DF2 missed our pass mark (0.2 eV and 25%, with differences under 50% off and 85% right in sign). Trends between faces are barely tested. No measured case had a halogen, a precursor or a large ligand, or was on Mo or a compound."], "members": [{"member": "Al₃Sc(111)", "rev-vdW-DF2": 3.27, "r²SCAN+rVV10": 3.87, "optB88-vdW": 2.97, "RPBE": 5.52}, {"member": "Co(0001)", "rev-vdW-DF2": 4.45, "r²SCAN+rVV10": 4.95, "optB88-vdW": 4.41, "RPBE": 7.28}, {"member": "CoAl(110)", "rev-vdW-DF2": 3.86, "r²SCAN+rVV10": 4.36, "optB88-vdW": 3.78, "RPBE": 6.43}, {"member": "CoSi(100)", "rev-vdW-DF2": 3.93, "r²SCAN+rVV10": 4.46, "optB88-vdW": 3.74, "RPBE": 6.19}, {"member": "CoSi₂(111)", "rev-vdW-DF2": 4.35, "r²SCAN+rVV10": 4.84, "optB88-vdW": 4.11, "RPBE": 6.39}, {"member": "Cu(111)", "rev-vdW-DF2": 5.66, "r²SCAN+rVV10": 5.83, "optB88-vdW": 5.48, "RPBE": 8.07}, {"member": "Ir(100)", "rev-vdW-DF2": 3.65, "r²SCAN+rVV10": 3.88, "optB88-vdW": 3.64, "RPBE": 6.43}, {"member": "IrAl(110)", "rev-vdW-DF2": 4.11, "r²SCAN+rVV10": 4.63, "optB88-vdW": 3.94, "RPBE": 6.44}, {"member": "IrSi(011)", "rev-vdW-DF2": 3.51, "r²SCAN+rVV10": 3.74, "optB88-vdW": 3.55, "RPBE": 5.97}, {"member": "MnP-type RhSi(011)", "rev-vdW-DF2": 3.72, "r²SCAN+rVV10": 4.24, "optB88-vdW": 3.48, "RPBE": 5.96}, {"member": "Mo(111)", "rev-vdW-DF2": 2.47, "r²SCAN+rVV10": 2.81, "optB88-vdW": 2.32, "RPBE": 4.96}, {"member": "Mo(321)", "rev-vdW-DF2": 2.02, "r²SCAN+rVV10": 2.35, "optB88-vdW": 2.0, "RPBE": 4.6}, {"member": "Ni(111)", "rev-vdW-DF2": 4.73, "r²SCAN+rVV10": 4.86, "optB88-vdW": 4.61, "RPBE": 7.34}, {"member": "NiAl(100)", "rev-vdW-DF2": 1.42, "r²SCAN+rVV10": 1.86, "optB88-vdW": 1.13, "RPBE": 3.78}, {"member": "NiSi(010)", "rev-vdW-DF2": 2.98, "r²SCAN+rVV10": 3.19, "optB88-vdW": 2.86, "RPBE": 5.32}, {"member": "NiSi(111)", "rev-vdW-DF2": 3.44, "r²SCAN+rVV10": 3.82, "optB88-vdW": 3.27, "RPBE": 5.76}, {"member": "NiSi₂(111)", "rev-vdW-DF2": 4.33, "r²SCAN+rVV10": 4.9, "optB88-vdW": 4.03, "RPBE": 6.21}, {"member": "Ni₂Al₃(10-11)", "rev-vdW-DF2": 1.86, "r²SCAN+rVV10": 2.32, "optB88-vdW": 1.56, "RPBE": 4.22}, {"member": "Pt(111)", "rev-vdW-DF2": 5.04, "r²SCAN+rVV10": 5.31, "optB88-vdW": 4.93, "RPBE": 7.44}, {"member": "PtSi(011)", "rev-vdW-DF2": 3.4, "r²SCAN+rVV10": 3.7, "optB88-vdW": 3.23, "RPBE": 5.56}, {"member": "Rh(100)", "rev-vdW-DF2": 3.81, "r²SCAN+rVV10": 4.05, "optB88-vdW": 3.73, "RPBE": 6.57}, {"member": "Rh(111)", "rev-vdW-DF2": 4.35, "r²SCAN+rVV10": 4.65, "optB88-vdW": 4.22, "RPBE": 6.87}, {"member": "Rh(211)", "rev-vdW-DF2": 3.94, "r²SCAN+rVV10": 4.3, "optB88-vdW": 3.82, "RPBE": 6.31}, {"member": "Ru(0001)", "rev-vdW-DF2": 3.63, "r²SCAN+rVV10": 3.92, "optB88-vdW": 3.6, "RPBE": 6.33}, {"member": "Ru(10-11)", "rev-vdW-DF2": 3.07, "r²SCAN+rVV10": 3.43, "optB88-vdW": 3.03, "RPBE": 5.76}, {"member": "Ru(10-15)", "rev-vdW-DF2": 3.25, "r²SCAN+rVV10": 3.58, "optB88-vdW": 3.12, "RPBE": 5.83}, {"member": "RuAl(110)", "rev-vdW-DF2": 3.84, "r²SCAN+rVV10": 4.33, "optB88-vdW": 3.76, "RPBE": 6.44}, {"member": "ScSi(010)", "rev-vdW-DF2": 2.08, "r²SCAN+rVV10": 2.62, "optB88-vdW": 1.72, "RPBE": 4.04}, {"member": "η₂-CuAl(001)", "rev-vdW-DF2": 2.71, "r²SCAN+rVV10": 3.28, "optB88-vdW": 2.36, "RPBE": 4.59}, {"member": "θ-CuAl₂(001)", "rev-vdW-DF2": 2.59, "r²SCAN+rVV10": 3.18, "optB88-vdW": 2.25, "RPBE": 4.76}, {"member": "θ-CuAl₂(101)", "rev-vdW-DF2": 3.72, "r²SCAN+rVV10": 4.31, "optB88-vdW": 3.48, "RPBE": 5.88}], "agreement": {"margin": 0.05, "all methods but RPBE": {"on_each_member's_sign": {"agree": 31, "disagree": 0}, "on_each_pair's_order": {"agree": 418, "disagree": 22, "too_close_to_tell": 25}}, "all methods": {"on_each_member's_sign": {"agree": 31, "disagree": 0}, "on_each_pair's_order": {"agree": 386, "disagree": 48, "too_close_to_tell": 31}}, "r²SCAN+rVV10 against rev-vdW-DF2": {"on_each_member's_sign": {"agree": 31, "disagree": 0}, "on_each_pair's_order": {"agree": 432, "disagree": 8, "too_close_to_tell": 25}, "mean_difference": 0.399, "mean_absolute_difference_as_percent_of_the_mean_size": 11.3, "mean_absolute_difference_in_changes_between_members_as_percent_of_their_mean_size": 15.1}, "optB88-vdW against rev-vdW-DF2": {"on_each_member's_sign": {"agree": 31, "disagree": 0}, "on_each_pair's_order": {"agree": 439, "disagree": 9, "too_close_to_tell": 17}, "mean_difference": -0.163, "mean_absolute_difference_as_percent_of_the_mean_size": 4.7, "mean_absolute_difference_in_changes_between_members_as_percent_of_their_mean_size": 11.8}, "RPBE against rev-vdW-DF2": {"on_each_member's_sign": {"agree": 31, "disagree": 0}, "on_each_pair's_order": {"agree": 406, "disagree": 32, "too_close_to_tell": 27}, "mean_difference": 2.39, "mean_absolute_difference_as_percent_of_the_mean_size": 67.8, "mean_absolute_difference_in_changes_between_members_as_percent_of_their_mean_size": 27.3}}}]}